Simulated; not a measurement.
{"formula": "RbBaAlF6", "space_group": "P-31c", "property": "relaxed structure and formation energy", "method": {"name": "r²SCAN", "program": "dft", "known_error": "On oxides and halides in our tests, it missed measured formation enthalpies by 0.07 eV per atom and volumes by 1% on average. Its competing phases and elements may have used any of our builds. Put on one zero, their energies agreed within 0.13 meV per atom in nine of ten, but about one magnetic run in fifty ended in another state."}, "notes": ["The hull is built from a list of measured and predicted phases of these elements, in the same method. Most of those were relaxed by a learned potential and then loosely by DFT, which in a few left the potential's cell as it was.", "The formation energy is relative to bcc Rb, bcc Ba, fcc Al and F₂ molecules.", "The gap of a halide in r²SCAN is typically 25 to 35% too narrow, by our tests."], "structure": {"cell": {"a": 6.445, "c": 7.871}, "sites": [["Rb", "2b", 0, 0, 0], ["Ba", "2c", "1/3", "2/3", 0.25], ["Al", "2d", "2/3", "1/3", 0.25], ["F", "12i", 0.0999, 0.4334, 0.6218]], "relaxed_in": "r²SCAN", "before_relaxation": {"source": "a calculated one from the Alexandria database", "space_group": "P-31c", "cell": {"a": 6.397, "c": 8.813}, "sites": [["Rb", "2b", 0, 0, 0], ["Ba", "2c", "1/3", "2/3", 0.25], ["Al", "2d", "2/3", "1/3", 0.25], ["F", "12i", 0.0928, 0.4298, 0.6336]]}}, "values": {"formation_energy_eV_per_atom": -3.777, "energy_above_hull_meV_per_atom": 80, "cohesive_energy_eV_per_atom": 5.07, "band_gap_eV": 6.96, "gap_is_direct": true, "least_direct_gap_eV": 6.96, "density_g_per_cm3": 4.27, "volume_Å3_per_atom": 15.73, "magnetic_order": "none", "dimensions_of_bonding": 3, "is_polar": false, "nearest_neighbours_Å": {"Al–F": 1.81, "Rb–F": 2.71, "Ba–F": 2.73}, "neighbours": {"Rb": "6 F at 2.71 Å", "Ba": "12 F (6 at 2.73 and 6 at 3.29 Å)", "Al": "6 F at 1.81 Å [AlF₆ octahedron]", "F": "1 Al at 1.81 Å, 1 Rb at 2.71 Å and 2 Ba at 2.73 and 3.29 Å"}, "shortest_distances_of_other_pairs_Å": {"Ba–Al": 3.72, "Rb–Rb": 3.94}, "lowest_mixture_of_other_formulas": [{"formula": "Ba3Al2F12", "space_group": "Pnnm", "share_of_atoms": 0.63, "formation_energy_eV_per_atom": -4.107, "structure_is_from": "the Materials Project"}, {"formula": "Rb3AlF6", "space_group": "I4/m", "share_of_atoms": 0.37, "formation_energy_eV_per_atom": -3.421, "structure_is_from": "OQMD"}], "energy_above_that_mixture_meV_per_atom": 76}, "notes_on_the_results": {"notes": ["DFT reaches this structure both by itself and after a learned potential has taken the relaxation's first steps. No distortion of lower symmetry was looked for, except any that an order of spins or orbitals brings, so the crystal may be unstable against one.", "Through its 12 F, Ba shares faces with 2 Al, and edges with 6 Ba and 3 Al. Through its 6 F, Al shares faces with 2 Ba, and edges with 3 Ba. That count leaves out Rb.", "The crystal lies 80 meV per atom above another structure of this formula, one from our own calculations in space group P3m1. That structure has a formation energy of −3.857 eV per atom and 14.1 Å³ per atom, and is listed with 9 atoms in its primitive cell. On its own mesh of k-points, that structure's gap is 8.8 eV in r²SCAN.", "No moments survive from a start with parallel spins.", "The band gap is direct, at Γ."]}, "run_times": {"relaxation_and_ground_state": ["The learned potential PET-MAD, first guess at the structure, which DFT may not use (18 atoms): 10 s on 4 vCPUs (AMD EPYC).", "r²SCAN single point, 3 runs (18 atoms): from 29 s to 31 s (both of those: 48 k-points, spin-polarised) on 4 vCPUs (Intel Xeon), summing to 90 s.", "r²SCAN relaxation, 3 runs (18 atoms): from 12 s (3×3×3 k-mesh, 2 steps) to 34 s (48 k-points, 7 steps) on 4 vCPUs (Intel Xeon), summing to 79 s.", "r²SCAN single point with band energies, 2 runs (18 atoms, 48 k-points): 16 s (bands at 3 k-points) and 29 s (bands at 33 k-points) on 4 vCPUs (Intel Xeon).", "Together these used 15 vCPU-minutes."]}}